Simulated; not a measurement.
{"formula": "Sr3NiGa10", "space_group": "Pmmm", "property": "electric field gradients and quadrupole couplings", "method": {"name": "r²SCAN", "program": "our DFT code", "known_error": "In our tests on 74 crystals, 83 quadrupole couplings of various elements lay typically 10% from the measured ones, and within 25% four times in five, though small ones can be far off."}, "notes": ["The gradients are for atoms at rest. Vzz is the tensor's principal value of largest size. A coupling is the size of eQVzz/h, for the isotope's tabulated quadrupole moment Q (Stone, IAEA, INDC(NDS)-0833, 2021). A site's number counts its element's sites in the structure's order.", "The gradient at Ni is less sure than the known error says. In our repeats of gradients over 0.3 × 10²¹ V/m² that passed our other checks, our DFT code's and VASP's sizes differed by over a quarter at 17 of 48 sites of Ni and 12 of 44 of Ir, against 4% of all others."], "caution": "Some of these results are doubtful; see the notes after them.", "structure": {"cell": {"a": 4.316, "b": 4.417, "c": 15.52}, "sites": [["Sr", "1a", 0, 0, 0], ["Sr", "2s", 0.5, 0, 0.2515], ["Ni", "1d", 0.5, 0, 0.5], ["Ga", "2q", 0, 0, 0.4177], ["Ga", "2r", 0, 0.5, 0.1609], ["Ga", "2r", 0, 0.5, 0.322], ["Ga", "2t", 0.5, 0.5, 0.082], ["Ga", "2t", 0.5, 0.5, 0.4181]], "relaxed_in": "r²SCAN", "starting_structure": "a calculated one, made by putting other elements into a structure from the Materials Project or the Crystallography Open Database and relaxing it with the learned potential PET-OMat"}, "values": {"sites": {"Sr1": {"Vzz_1e21_V_per_m2": -0.66, "asymmetry": 0.62, "isotope": "87Sr", "quadrupole_coupling_size_MHz": 4.83, "highest_NQR_line_MHz": 0.78}, "Sr2": {"Vzz_1e21_V_per_m2": -0.68, "asymmetry": 0.88, "isotope": "87Sr", "quadrupole_coupling_size_MHz": 5.03, "highest_NQR_line_MHz": 0.782}, "Ni": {"Vzz_1e21_V_per_m2": -1.73, "asymmetry": 0.04, "isotope": "61Ni", "quadrupole_coupling_size_MHz": 6.76, "highest_NQR_line_MHz": 3.38}, "Ga1": {"Vzz_1e21_V_per_m2": 7.44, "asymmetry": 0.26, "Vzz_axis": "along b", "isotope": "69Ga", "quadrupole_coupling_size_MHz": 30.8, "highest_NQR_line_MHz": 15.6}, "Ga2": {"Vzz_1e21_V_per_m2": 5.0, "asymmetry": 0.41, "Vzz_axis": "along b", "isotope": "69Ga", "quadrupole_coupling_size_MHz": 20.7, "highest_NQR_line_MHz": 10.6}, "Ga3": {"Vzz_1e21_V_per_m2": -2.91, "asymmetry": 0.01, "Vzz_axis": "along c (towards a neighbouring Ga)", "isotope": "69Ga", "quadrupole_coupling_size_MHz": 12.0, "highest_NQR_line_MHz": 6.01}, "Ga4": {"Vzz_1e21_V_per_m2": 4.42, "asymmetry": 0.26, "Vzz_axis": "along b", "isotope": "69Ga", "quadrupole_coupling_size_MHz": 18.3, "highest_NQR_line_MHz": 9.24}, "Ga5": {"Vzz_1e21_V_per_m2": 6.68, "asymmetry": 0.53, "Vzz_axis": "along a", "isotope": "69Ga", "quadrupole_coupling_size_MHz": 27.6, "highest_NQR_line_MHz": 14.4}}}, "ground_state": {"method": "r²SCAN", "program": "our DFT code", "energy_above_hull_meV_per_atom": 34, "magnetic_order": "none"}, "notes_on_the_results": {"notes": ["By Löwdin's projections, Ga1's p orbital along the axis of Vzz holds 0.56 electrons, and the two across it 0.75 each on average; Ga2's p orbital along the axis of Vzz holds 0.76 electrons, and the two across it 0.76 each on average; Ga5's p orbital along the axis of Vzz holds 0.57 electrons, and the two across it 0.75 each on average. These counts move charge from anions to cations, so they compare only between sites with like neighbours, and to about 0.03 electron. In our tests an imbalance of under 0.2 electron followed the gradient poorly.", "At Sr1, Sr2 and Ni, a coarser mesh of k-points may change the gradient by up to a quarter, or by 0.04 × 10²¹ V/m² where it is small.", "Where the asymmetry is near 1, Vzz's sign and axis say little."]}, "run_times": {"this_property": ["Our DFT code, r²SCAN single point with electric field gradients, 2 runs (14 atoms): 9 s (288 k-points) and 13 s (660 k-points) on 16 vCPUs (AMD EPYC).", "Our DFT code, r²SCAN single point (14 atoms, 288 k-points): 40 s on 16 vCPUs (Intel Xeon).", "Together these used 17 vCPU-minutes."]}}